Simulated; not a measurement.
{"formula": "NiPd5Zn4", "space_group": "P4/mmm", "property": "altermagnetism and spin splitting", "method": {"name": "r²SCAN", "program": "dft", "known_error": "Its classing of a given order agreed with a second analysis for all 137 antiferromagnets in our tests, so it is as sure as the calculated order and structure."}, "notes": ["The remaining notes are on the crystal's structure and ground state.", "r²SCAN can give a metal moments that are too large, or that the real one lacks, and can choose the wrong order."], "values": {"is_altermagnet": false, "largest_spin_moment_within_a_sphere_μB": 0.91}, "structure": {"cell": {"a": 2.907, "c": 16.237}, "sites": [["Ni", "1a", 0, 0, 0], ["Pd", "1d", 0.5, 0.5, 0.5], ["Pd", "2h", 0.5, 0.5, 0.0963], ["Pd", "2h", 0.5, 0.5, 0.2966], ["Zn", "2g", 0, 0, 0.1944], ["Zn", "2g", 0, 0, 0.3981]], "relaxed_in": "r²SCAN", "starting_structure": "a calculated one from the Alexandria database"}, "ground_state": {"method": "r²SCAN", "program": "dft", "energy_above_hull_meV_per_atom": 36, "magnetic_order": "antiferromagnetic"}, "notes_on_the_results": {"notes": ["In the calculated order, spins are parallel out to 15.65 Å, and opposed in all of the Ni–Ni pairs at 16.24 Å and in none at 16.44 Å. The real crystal's pattern can be another.", "It isn't an altermagnet, since a translation takes one spin's atoms to the other's, which makes the two spins' bands the same at every k-point. None of the orders that were searched is one."]}}